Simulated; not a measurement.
{"formula": "Hf2ZrNi4Bi4", "space_group": "I-42m", "property": "lattice thermal conductivity", "of": {"temperature_K": 300}, "method": {"name": "the phonons' Boltzmann equation with three-phonon, four-phonon and isotope scattering, and wave-like tunnelling between branches, on forces from r²SCAN", "program": "The DFT code, phono3py 4.13 and FourPhonon 1.3, with our own scripts for the force constants", "known_error": "In our test of r²SCAN near 300 K on 44 crystals that are bonded in three dimensions, it lay typically 13% above single crystals' measured values and 50% above polycrystals', and one in ten was off by a factor of 2."}, "notes": ["Hf and Zr are ordered here on sites with like surroundings, over which a real sample may mix them at random. The conductivity is the ordered model's. Scattering by disorder is left out, so the disordered alloy's may be several times lower, above all where it mixes unlike masses.", "The conductivity is a mean over directions, for the perfect lattice as it is at 0 K, whether or not that survives to this temperature.", "The force constants were fitted to the forces in 126 randomly displaced supercells, with Born charges found by perturbation theory with r²SCAN.", "The strongest bonds set the cubic forces' share, which says little of a loosely held atom.", "The carriers' medians are weighted by the heat that each mode carries, and that of the free path needn't be the product of the other two. These medians follow whichever modes still carry the heat, so more scattering can raise them.", "Branches are counted from the lowest at each wavevector.", "The phonons' mesh has 810 wavevectors, and a listed mode's share of the heat is that of all its equivalent wavevectors together. The modes nearest Γ also stand for the longer waves that the mesh misses, so their shares, and those of the lowest frequencies, depend on the mesh.", "Tunnelling between branches is in the conductivity, and is left out of the shares of the heat and of the medians.", "The grains' walls are taken to scatter every phonon. The values by axis within one grain include tunnelling.", "An element's sites are numbered in the order in which the structure lists them.", "Wavevectors q are in the reciprocal axes of the conventional cell.", "The vibrations are calculated without spin–orbit coupling, which can shift them with such heavy atoms."], "caution": "The crystal's structure or ground state is in some doubt; see the notes after the results.", "structure": {"cell": {"a": 6.191, "c": 12.17}, "sites": [["Hf", "4d", 0, 0.5, 0.25], ["Zr", "2a", 0, 0, 0], ["Ni", "8i", 0.2347, 0.2347, 0.1311], ["Bi", "4c", 0, 0.5, 0], ["Bi", "4e", 0, 0, 0.2686]], "relaxed_in": "r²SCAN", "starting_structure": "a calculated one from the Open Quantum Materials Database"}, "values": {"conductivity_W_per_m_K": 7.2, "conductivity_by_axis_W_per_m_K": {"a": 7.2, "b": 7.2, "c": 7.0}, "isotopically_pure_conductivity_W_per_m_K": 7.2, "conductivity_in_100_nm_grains_W_per_m_K": 3.8, "conductivity_by_axis_within_one_100_nm_grain_W_per_m_K": {"a": 3.9, "b": 3.9, "c": 3.6}, "frequency_below_which_heat_is_carried_in_100_nm_grains_cm-1": {"50%": 54, "90%": 120}, "percent_of_heat_by_the_lowest_three_branches_in_100_nm_grains": 61, "lattice_thermal_diffusivity_mm2_per_s": 3.8, "isochoric_heat_capacity_MJ_per_m3_K": 1.87, "heat_carriers": {"median_free_path_nm": 97, "median_speed_km_per_s": 2.1, "median_lifetime_ps": 44, "percent_of_heat_capacity_that_carries_half_the_heat": 1.0}, "frequency_below_which_heat_is_carried_cm-1": {"50%": 40, "90%": 102}, "percent_of_heat_by_frequency_cm-1": {"0 to 20": 11, "20 to 40": 36, "40 to 60": 28, "60 to 80": 7, "80 to 100": 8, "100 to 120": 6, "120 to 140": 3, "over 140": 2}, "percent_of_heat_by_branch": {"1": 24, "2": 25, "3": 28, "4": 2, "5": 1, "6": 1, "7 to 33": 18}, "modes_that_carry_the_most_heat": [{"branch": 3, "at": "q = (1/9, 0, 1/5)", "equivalent_wavevectors": 8, "frequency_cm-1": 33, "speed_km_per_s": 3.9, "lifetime_ps": 84, "percent_of_heat": 4.9}, {"branch": 3, "at": "q = (1/9, 1/9, 1/5)", "equivalent_wavevectors": 8, "frequency_cm-1": 40, "speed_km_per_s": 3.8, "lifetime_ps": 75, "percent_of_heat": 3.7}, {"branch": 3, "at": "q = (1/9, 0, 0)", "equivalent_wavevectors": 4, "frequency_cm-1": 25, "speed_km_per_s": 4.1, "lifetime_ps": 90, "percent_of_heat": 3.6}, {"branch": 3, "at": "q = (0, 0, 1/5)", "equivalent_wavevectors": 2, "frequency_cm-1": 23, "speed_km_per_s": 4.1, "lifetime_ps": 160, "percent_of_heat": 2.8}, {"branch": 2, "at": "q = (1/9, 0, 1/5)", "equivalent_wavevectors": 8, "frequency_cm-1": 19, "speed_km_per_s": 2.4, "lifetime_ps": 120, "percent_of_heat": 2.6}, {"branch": 1, "at": "q = (1/9, 0, 1/5)", "equivalent_wavevectors": 8, "frequency_cm-1": 18, "speed_km_per_s": 2.2, "lifetime_ps": 120, "percent_of_heat": 2.3}, {"branch": 3, "at": "q = (1/9, 1/9, 0)", "equivalent_wavevectors": 4, "frequency_cm-1": 35, "speed_km_per_s": 3.9, "lifetime_ps": 69, "percent_of_heat": 2.1}, {"branch": 1, "at": "q = (1/9, 1/9, 1/5)", "equivalent_wavevectors": 8, "frequency_cm-1": 23, "speed_km_per_s": 2.2, "lifetime_ps": 87, "percent_of_heat": 1.6}], "heat_capacity_weighted_anharmonic_linewidth_percent_of_frequency": 0.68, "cubic_forces_at_classical_thermal_displacements_percent_of_harmonic": 14, "four_phonon_percent_of_heat_carrying_phonons_scattering": 3, "tunnelling_percent_of_conductivity": 1}, "ground_state": {"method": "r²SCAN", "program": "dft", "energy_above_hull_meV_per_atom": 0, "magnetic_order": "none"}, "notes_on_the_results": {"notes": ["The conductivity would be 3% higher without four-phonon scattering, and unchanged in the relaxation-time approximation.", "Our own correction for the longest sound waves, which phono3py's mesh samples poorly, gives 12% of the conductivity.", "By the fitted force constants, the lowest optical mode at Γ is 73 cm⁻¹, moving the atoms mostly perpendicular to c, with 86% of its kinetic energy on Bi (77% on Bi1) and 10% on Hf; and the lowest mode of the waves that double the cell, at the zone-boundary point q = (0, 0, 1), is 48 cm⁻¹, moving the atoms mostly perpendicular to c, with 56% of its kinetic energy on Bi (36% on Bi2 and 20% on Bi1), 32% on Hf and 12% on Ni. A mode can be low because its atoms are heavy, so these shares needn't show which atom is held most loosely.", "A separate calculation of its harmonic spectrum, by frozen waves, found no imaginary mode at its own wavevectors.", "The remaining notes are on the crystal's structure and ground state.", "Spin–orbit coupling narrows the gap in r²SCAN little, if at all. In our tests on such compounds of Pb, Bi or Po, that gap was typically 20 to 30% narrower than HSE06's, which may itself be too wide."]}, "run_times": {"this_property": ["Drawing of randomly displaced supercells: 1 s on 4 vCPUs (AMD EPYC).", "r²SCAN single point, 102 runs: from 9 s (44 atoms, 9 k-points) to 91 s (55 atoms, 16 k-points) on 16 vCPUs, summing to 39 min.", "r²SCAN single point, 28 runs (33 atoms): from 31 s (9 k-points) to 78 s (12 k-points) on 4 vCPUs (Intel Xeon), summing to 27 min.", "r²SCAN DFPT permittivity and Born charges with their ground state (11 atoms, 5×5×5 k-mesh, further k-points of its own for the field's response): 48 s on 16 vCPUs (Intel Xeon).", "phono3py and FourPhonon, phonon Boltzmann transport with three-phonon scattering and randomly sampled four-phonon processes, after a fit of force constants to given forces (11 atoms, 810 three-phonon q-points): 3.7 min on 16 vCPUs (Intel Xeon).", "Together these used 13 vCPU-hours."]}}